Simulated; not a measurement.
{"formula": "MnCo3Al2", "space_group": "P4/mmm", "property": "magnetic ground state among collinear orders", "method": {"name": "r²SCAN", "program": "dft", "known_error": "On metals of V to Ni other than oxides and halides in our tests, it told rightly whether a magnet has a net moment or is an antiferromagnet in 82 of 96, made strong magnets' net moments 14% too large on average, and gave moments to 13 of 22 that have no magnetic order. Its competing phases and elements may have used any of our builds. Put on one zero, their energies agreed within 0.13 meV per atom in nine of ten, but about one magnetic run in fifty ended in another state."}, "notes": ["The moments are spins alone, and a site's is that within a sphere whose radius is about 0.4 of its atom's shortest bond.", "A label such as Co2 counts that element's sites, in the structure's order.", "r²SCAN puts the magnetic metals Cr, Fe and Co too low in energy beside many of their compounds, so one that has been made can seem unstable, most of all where that element is among its competing phases.", "Plain r²SCAN's moments in the antiferromagnetic metals that we tested were about right where the measured ones are large, but 1 to 2 μB too high where those are about 2 μB or less. Plain r²SCAN also gives moments, small or large, to many metals that have no magnetic order."], "caution": "Some of these results are doubtful; see the notes after them.", "values": {"magnetic_order": "antiferromagnetic", "kind_of_order_is_decided_in_this_method": true, "net_moment_μB_per_formula_unit": 0.0, "site_moments_μB": {"Mn": [3.17, -3.17], "Co2": [1.07, -1.07], "Al": [0.04, -0.04]}, "list_of_orders": [{"order": "the ground state's order (spins opposed in none of the Mn–Mn pairs at 2.85 Å, none at 4.03 Å and all at 8.49 Å)", "energy_meV_per_magnetic_atom": -4.0}, {"order": "parallel spins on Mn with Co1 opposed", "energy_meV_per_magnetic_atom": 0}, {"order": "spins opposed in half of the Mn–Mn pairs at 2.85 Å, half at 4.03 Å and none at 8.49 Å", "energy_meV_per_magnetic_atom": 65}, {"order": "spins opposed in half of the Mn–Mn pairs at 2.85 Å, all at 4.03 Å and none at 8.49 Å", "energy_meV_per_magnetic_atom": 134}, {"order": "spins opposed in all of the Mn–Mn pairs at 2.85 Å, none at 4.03 Å and none at 8.49 Å", "energy_meV_per_magnetic_atom": 156}]}, "structure": {"cell": {"a": 2.855, "c": 8.466}, "sites": [["Mn", "1a", 0, 0, 0], ["Co", "1d", 0.5, 0.5, 0.5], ["Co", "2h", 0.5, 0.5, 0.168], ["Al", "2g", 0, 0, 0.3308]], "relaxed_in": "r²SCAN", "starting_structure": "a calculated one from the Alexandria database"}, "ground_state": {"method": "r²SCAN", "program": "dft", "energy_above_hull_meV_per_atom": 28}, "notes_on_the_results": {"notes": ["By their coarse meshes of k-points, the list's energies can be several meV off.", "Another structure of this formula, one built by analogy with a form of ScCo₃Al₂, in space group P-3m1, lies 22 meV per atom below the crystal.", "Spins are parallel out to 4.94 Å, and opposed in all of the Co2–Co2 pairs at 5.62 Å and in none at 5.71 Å. The spins form (001) layers 1.4 to 5.6 Å apart, three up and three down.", "This is the lowest state found from 14 collinear starts. The list's distances and energies, per magnetic atom, are from rougher runs with fewer k-points, on the structure relaxed from parallel spins. With the two compared states relaxed and with the full k-points, this state lies 4.8 meV per magnetic atom below the state whose large Mn spins are parallel. The list leaves out further states, from +141 up. The atoms that count as magnetic here are all of the Mn and 2/3 of the Co."]}}